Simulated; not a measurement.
{"formula": "MnZn3", "space_group": "I4/mmm", "property": "relaxed structure and formation energy", "method": {"name": "r²SCAN", "program": "dft", "known_error": "On magnetic metals in our tests, it missed measured formation enthalpies by 0.08 eV per atom and volumes by 2% on average. Its competing phases and elements may have used any of our builds. Put on one zero, their energies agreed within 0.13 meV per atom in nine of ten, but about one magnetic run in fifty ended in another state."}, "notes": ["A learned potential took the relaxation's first steps, and DFT finished it. No distortion of lower symmetry was looked for, except any that an order of spins or orbitals brings, so the crystal may be unstable against one.", "The hull is built from a list of measured and predicted phases of these elements, in the same method. Most of those were relaxed by a learned potential and then loosely by DFT, which in a few left the potential's cell as it was.", "In our tests the cohesive energies of 22 transition metals missed by 0.4 eV per atom on average, and a compound carries its elements' errors in proportion.", "The states at the Fermi level are averaged over about 0.1 eV.", "A label such as Zn1 counts that element's sites, in the structure's order.", "The formation energy is relative to antiferromagnetic δ-Mn (lower in r²SCAN than its usual form) and hcp Zn.", "r²SCAN can give a metal moments that are too large, or that the real one lacks, and can choose the wrong order."], "caution": "Some of these results are doubtful; see the notes after them.", "values": {"formation_energy_eV_per_atom": -0.081, "energy_above_hull_meV_per_atom": 20, "cohesive_energy_eV_per_atom": 1.99, "band_gap_eV": 0.0, "states_at_fermi_level_per_eV_per_atom": 0.4, "unenhanced_sommerfeld_coefficient_mJ_per_K2_per_mol_of_atoms": 0.94, "density_g_per_cm3": 7.48, "volume_Å3_per_atom": 13.93, "magnetic_order": "antiferromagnetic", "kind_of_order_is_decided_in_this_method": false, "net_moment_μB_per_formula_unit": 0.0, "dimensions_of_bonding": 3, "is_polar": false, "nearest_neighbours_Å": {"Zn–Zn": 2.65, "Mn–Zn": 2.66}, "neighbours": {"Mn": "12 Zn (4 at 2.66 and 8 at 2.72 Å) [cuboctahedron]", "Zn1": "4 Mn at 2.66 Å and 8 Zn (4 at 2.72 and 4 at 2.73 Å) [cuboctahedron]", "Zn2": "8 Zn (4 at 2.65 and 4 at 2.72 Å) and 4 Mn at 2.72 Å [cuboctahedron]", "Zn3": "8 Zn (4 at 2.65 and 4 at 2.73 Å) and 4 Mn at 2.72 Å [cuboctahedron]"}, "shortest_distances_of_other_pairs_Å": {"Mn–Mn": 3.68}, "lowest_mixture_of_other_formulas": [{"formula": "MnZn5", "space_group": "Cmmm", "share_of_atoms": 0.5, "formation_energy_eV_per_atom": -0.056, "structure_is_from": "Alexandria"}, {"formula": "MnZn2", "space_group": "P6_3/mmc", "share_of_atoms": 0.5, "formation_energy_eV_per_atom": -0.105, "structure_is_by_analogy": true}], "energy_above_that_mixture_meV_per_atom": -1}, "measured": ["Measured on MnZn3 (Pm-3m): volume 14.38 Å³/atom (diffraction)."], "structure": {"cell": {"a": 3.846, "c": 15.071}, "sites": [["Mn", "4e", 0, 0, 0.122], ["Zn", "4c", 0, 0.5, 0], ["Zn", "4d", 0, 0.5, 0.25], ["Zn", "4e", 0, 0, 0.371]], "relaxed_in": "r²SCAN", "before_relaxation": {"source": "a calculated one from the Alexandria database", "space_group": "I4/mmm", "cell": {"a": 3.898, "c": 14.829}, "sites": [["Mn", "4e", 0, 0, 0.1229], ["Zn", "4c", 0, 0.5, 0], ["Zn", "4d", 0, 0.5, 0.25], ["Zn", "4e", 0, 0, 0.3717]]}}, "notes_on_the_results": {"notes": ["The crystal lies 20 meV per atom above another structure of this formula, a measured one (COD 1522570) in space group Pm-3m. That structure has a formation energy of −0.101 eV per atom and 13.8 Å³ per atom, and is listed with 4 atoms in its primitive cell. On its own mesh of k-points, that structure's gap is zero in r²SCAN.", "The magnetic order is undecided, since the lowest states are too close to rank with confidence.", "In its magnetic order, a distortion shifts atoms by up to 0.02 Å, which is averaged out in the structure that is given."]}, "run_times": {"relaxation_and_ground_state": ["The learned potential PET-OMat, first guess at the structure, which DFT may not use (8 atoms): 10 s on 4 vCPUs (AMD EPYC).", "r²SCAN single point, 9 runs (spin-polarised): from 13 s (8 atoms, 72 k-points) to 44 s (8 atoms, 800 k-points) on 4 vCPUs (Intel Xeon), summing to 4.0 min.", "r²SCAN single point, 9 runs (spin-polarised): from 10 s (16 atoms, 200 k-points, light settings) to 66 s (32 atoms, 128 k-points, light settings) on 16 vCPUs, summing to 3.6 min.", "r²SCAN relaxation, 5 runs (spin-polarised): from 7 s (8 atoms, 400 k-points, 6 steps) to 42 s (32 atoms, 96 k-points, 5 steps) on 16 vCPUs, summing to 1.8 min.", "r²SCAN single point with band energies (32 atoms, 288 k-points, bands at 108 k-points, spin-polarised): 2.3 min on 16 vCPUs (AMD EPYC).", "Together these used 2.3 vCPU-hours."]}}